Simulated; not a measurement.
{"formula": "PdGe4", "space_group": "Ccce", "property": "electric field gradients and quadrupole couplings", "method": {"name": "r²SCAN", "program": "our DFT code", "known_error": "In our tests on 74 crystals, 83 quadrupole couplings of various elements lay typically 10% from the measured ones, and within 25% four times in five, though small ones can be far off."}, "notes": ["The gradients are for atoms at rest. Vzz is the tensor's principal value of largest size. A coupling is the size of eQVzz/h, for the isotope's tabulated quadrupole moment Q (Stone, IAEA, INDC(NDS)-0833, 2021).", "The gradient at Pd is what is left of large parts that cancel. In our repeats of gradients over 0.3 × 10²¹ V/m² that passed our other checks, our DFT code's and VASP's sizes differed by over a quarter at 3 of 36 sites of Pd and 12 of 55 of Pt."], "caution": "Some of these results are doubtful; see the notes after them.", "values": {"sites": {"Pd": {"Vzz_1e21_V_per_m2": -1.87, "asymmetry": 0.3, "isotope": "105Pd", "quadrupole_coupling_size_MHz": 29.8, "highest_NQR_line_MHz": 8.78}, "Ge": {"Vzz_1e21_V_per_m2": -2.08, "asymmetry": 0.58, "Vzz_axis": "at 69° to its shortest bond (to Pd)", "isotope": "73Ge", "quadrupole_coupling_size_MHz": 9.85, "highest_NQR_line_MHz": 1.6}}}, "structure": {"origin_choice": 2, "cell": {"a": 5.908, "b": 10.507, "c": 5.756}, "sites": [["Pd", "4a", 0, 0.25, 0.25], ["Ge", "16i", 0.1678, 0.1155, 0.5937]], "relaxed_in": "r²SCAN", "starting_structure": "a calculated one from the Alexandria database"}, "ground_state": {"method": "r²SCAN", "program": "our DFT code", "energy_above_hull_meV_per_atom": 242, "magnetic_order": "none"}, "notes_on_the_results": {"notes": ["By Löwdin's projections, Ge's p orbital along the axis of Vzz holds 0.86 electrons, and the two across it 0.82 each on average. These counts move charge from anions to cations, so they compare only between sites with like neighbours, and to about 0.03 electron. In our tests an imbalance of under 0.2 electron followed the gradient poorly.", "At Pd, a coarser mesh of k-points may change the gradient by up to a quarter, or by 0.04 × 10²¹ V/m² where it is small."]}, "run_times": {"this_property": ["Our DFT code, r²SCAN single point with electric field gradients, 2 runs (10 atoms): 11 s (1,024 k-points) and 20 s (2,352 k-points) on 16 vCPUs.", "Our DFT code, r²SCAN single point (10 atoms, 560 k-points): 60 s on 4 vCPUs (Intel Xeon).", "Together these used 12 vCPU-minutes."]}}